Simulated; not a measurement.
{"formula": "V2P3O10", "space_group": "P2_1/m", "property": "band gap", "method": {"name": "HSE06, without phonons or spin–orbit coupling", "program": "dft", "known_error": "In our tests on seven magnetic oxides of Ti or V, HSE06's gap was 0.9 to 2.2 eV wider than the measured one."}, "notes": ["HSE06 can hold up moments and open a false gap in a compound that is really a metal, as many with one d electron or a mixed valence are.", "Coordinates of k are in the reciprocal axes of the conventional cell.", "The remaining notes are on the crystal's structure and ground state.", "r²SCAN+U can choose the wrong magnetic order, or give one to a crystal that really has none."], "structure": {"cell": {"a": 4.748, "b": 8.324, "c": 8.94, "beta": 98.43}, "sites": [["V", "4f", 0.0391, 0.0777, 0.3356], ["P", "2e", 0.3293, 0.25, 0.8136], ["P", "2e", 0.4628, 0.25, 0.1483], ["P", "2e", 0.606, 0.25, 0.5447], ["O", "2e", 0.299, 0.25, 0.4614], ["O", "2e", 0.5099, 0.25, 0.9748], ["O", "2e", 0.5917, 0.25, 0.7188], ["O", "2e", 0.7781, 0.25, 0.2277], ["O", "4f", 0.1664, 0.0981, 0.7841], ["O", "4f", 0.2334, 0.5976, 0.4876], ["O", "4f", 0.3142, 0.0972, 0.1811]], "relaxed_in": "r²SCAN+U (U = 1 eV on V)", "starting_structure": "a calculated one from the Materials Project"}, "values": {"band_gap_eV": 1.63, "gap_type": "indirect, but nearly direct", "valence_top_at": "zone-boundary point k = (0.5, 0.5, 0)", "conduction_bottom_at": "zone-boundary point k = (0, 0.5, 0)", "least_direct_gap_eV": 1.65, "least_direct_gap_at": "zone-boundary point k = (0.5, 0.5, 0)", "sizes_of_the_largest_moments_within_atomic_spheres_μB": {"V": 1.86}}, "ground_state": {"method": "r²SCAN+U", "program": "dft", "energy_above_hull_meV_per_atom": 17, "band_gap_eV": 0.9, "magnetic_order": "antiferromagnetic"}, "run_times": {"this_property": ["HSE06 single point with band energies (30 atoms, 24 k-points, bands at 5 k-points, spin-polarised): 2.3 min on 16 vCPUs (AMD EPYC)."]}}